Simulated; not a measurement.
{"formula": "Fe3NiSb12", "space_group": "R-3", "property": "relaxed structure and formation energy", "method": {"name": "r²SCAN", "program": "dft", "known_error": "On magnetic metals in our tests, it missed measured formation enthalpies by 0.08 eV per atom and volumes by 2% on average. Its competing phases and elements may have used any of our builds. Put on one zero, their energies agreed within 0.13 meV per atom in nine of ten, but about one magnetic run in fifty ended in another state."}, "notes": ["A learned potential took the relaxation's first steps, and DFT finished it. No distortion of lower symmetry was looked for, except any that an order of spins or orbitals brings, so the crystal may be unstable against one.", "The values with spin–orbit coupling rest on a further run, with no atom moved and the spins started along c. All the others leave it out.", "The hull is built from a list of measured and predicted phases of these elements, in the same method. Most of those were relaxed by a learned potential and then loosely by DFT, which in a few left the potential's cell as it was.", "In our tests the cohesive energies of 22 transition metals missed by 0.4 eV per atom on average, and a compound carries its elements' errors in proportion.", "The states at the Fermi level are averaged over about 0.1 eV.", "A label such as Sb1 counts that element's sites, in the structure's order.", "Our list of phases has no other structure of this formula, so none was compared.", "r²SCAN puts the magnetic metals Cr, Fe and Co too low in energy beside many of their compounds, so one that has been made can seem unstable, most of all where that element is among its competing phases. In our tests, the formation energies of CoSb, Co₂P, Zr₂Co, HfCo₂, FeGe, FeSi and Cr₃Si lay about 0.1 to 0.2 eV per atom above measured ones, but those of Pt's alloys with Cr or Fe (CrPt₃, FePt, FePt₃ and Fe₃Pt) lay about as far below.", "r²SCAN can give a metal moments that are too large, or that the real one lacks, and can choose the wrong order."], "caution": "Some of these results are doubtful; see the notes after them.", "values": {"formation_energy_eV_per_atom": -0.014, "energy_above_hull_meV_per_atom": 25, "cohesive_energy_eV_per_atom": 3.09, "band_gap_eV": 0.0, "states_at_fermi_level_per_eV_per_atom": 0.09, "unenhanced_sommerfeld_coefficient_mJ_per_K2_per_mol_of_atoms": 0.21, "density_g_per_cm3": 7.33, "volume_Å3_per_atom": 23.9, "magnetic_order": "ferrimagnetic", "kind_of_order_is_decided_in_this_method": true, "net_moment_μB_per_formula_unit": 0.0, "formation_energy_with_spin_orbit_eV_per_atom": -0.01, "band_gap_with_spin_orbit_eV": 0.0, "states_at_fermi_level_with_spin_orbit_per_eV_per_atom": 0.11, "dimensions_of_bonding": 3, "is_polar": false, "nearest_neighbours_Å": {"Fe–Sb": 2.55, "Ni–Sb": 2.58}, "neighbours": {"Fe": "6 Sb (4 at 2.55 and 2 at 2.56 Å) [octahedron, angles 85 to 95°]", "Ni": "6 Sb at 2.58 Å [octahedron, angles 86 to 94°]", "Sb1": "1 Fe at 2.55 Å, 1 Ni at 2.58 Å (Fe–Sb–Ni 126°) and 2 Sb at 2.89 and 3.00 Å", "Sb2": "2 Fe at 2.55 and 2.56 Å (127° apart) and 2 Sb at 2.89 and 3.00 Å"}, "lowest_mixture_of_other_formulas": [{"formula": "FeNiSb6", "space_group": "C2/m", "share_of_atoms": 0.5, "formation_energy_eV_per_atom": -0.077, "structure_is_from": "the Materials Project"}, {"formula": "Sb", "share_of_atoms": 0.375}, {"formula": "Fe", "share_of_atoms": 0.125}], "energy_above_that_mixture_meV_per_atom": 25}, "structure": {"cell": {"a": 12.901, "c": 7.958}, "sites": [["Fe", "9d", 0.5, 0, 0.5], ["Ni", "3b", 0, 0, 0.5], ["Sb", "18f", 0.0073, 0.1727, 0.3282], ["Sb", "18f", 0.0563, 0.6076, 0.784]], "relaxed_in": "r²SCAN", "before_relaxation": {"source": "a guess, made by putting other elements into another crystal's structure, and relaxing or resizing it with learned potentials", "space_group": "R-3", "cell": {"a": 12.901, "c": 7.903}, "sites": [["Fe", "9d", 0.5, 0, 0.5], ["Ni", "3b", 0, 0, 0.5], ["Sb", "18f", 0.0063, 0.1719, 0.3273], ["Sb", "18f", 0.0578, 0.6087, 0.7831]]}}, "notes_on_the_results": {"notes": ["The formation energy is relative to ferromagnetic bcc Fe, ferromagnetic fcc Ni and rhombohedral Sb.", "The relaxed crystal is itself among the listed phases, one built by analogy with a form of Co₃NiSb₁₂.", "Its opposed Fe moments are equal, as in an antiferromagnet, and it counts as ferrimagnetic only because the cell that was calculated lacks the symmetry that relates their sites in the structure that is given.", "In its magnetic order, a distortion strains the crystal by up to 0.5% and shifts atoms by up to 0.05 Å, which is averaged out in the structure that is given.", "It has no gap, as the valence and conduction bands overlap, by at least 0.38 eV.", "With spin–orbit coupling it has no gap, as the valence and conduction bands, of both spins together, overlap by at least 0.42 eV. Without it there is none, as they overlap by at least 0.38 eV. The two overlaps come from different k-points, so a change in them needn't all be the coupling's."]}, "run_times": {"relaxation_and_ground_state": ["The learned potential PET-OMat, first guess at the structure, which DFT may not use (16 atoms): 11 s on 4 vCPUs (AMD EPYC).", "r²SCAN single point, 2 runs (16 atoms): 22 s (5×5×5 k-mesh, light settings) and 23 s (3×3×3 k-mesh, spin-polarised) on 4 vCPUs (AMD EPYC).", "r²SCAN single point, 20 runs (spin-polarised): from 12 s (16 atoms, 108 k-points, light settings) to 3.4 min (32 atoms, 54 k-points, light settings) on 16 vCPUs (AMD EPYC), summing to 21 min.", "r²SCAN relaxation, 6 runs (spin-polarised): from 30 s (16 atoms, 5×5×5 k-mesh, 5 steps) to 82 s (16 atoms, 5×5×5 k-mesh, 6 steps) on 16 vCPUs (AMD EPYC), summing to 6.0 min.", "r²SCAN single point, 2 runs (spin-polarised, light settings): 89 s (16 atoms, 5×5×5 k-mesh) and 13 min (32 atoms, 64 k-points) on 16 vCPUs (AMD EPYC).", "r²SCAN single point with band energies, 2 runs (16 atoms, 256 k-points, spin-polarised): 81 s (bands at 33 k-points) and 2.2 min (bands at 379 k-points) on 16 vCPUs (AMD EPYC).", "r²SCAN single point with density of states (16 atoms, 4×4×4 k-mesh, 8×8×8 k-mesh for the density of states, spin-polarised): 49 s on 16 vCPUs (AMD EPYC).", "r²SCAN+SOC single point with density of states (16 atoms, 4×4×4 k-mesh, 8×8×8 k-mesh for the density of states): 7.2 min on 16 vCPUs (AMD EPYC).", "r²SCAN+SOC single point with band energies (16 atoms, 4×4×4 k-mesh, bands at 16 k-points): 91 s on 16 vCPUs (AMD EPYC).", "Together these used 15 vCPU-hours."]}}